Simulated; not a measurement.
{"formula": "Mg2Rh6C", "space_group": "Fm-3m", "property": "band gap", "method": {"name": "HSE06, without phonons or spin–orbit coupling", "program": "dft", "known_error": "In our tests HSE06 closed several narrow gaps, of up to 0.3 eV, and an optical one of 0.75 eV. A zero can also be false where the real crystal has a lower symmetry."}, "values": {"band_gap_eV": 0.0}, "structure": {"cell": {"a": 7.86}, "sites": [["Mg", "8c", 0.25, 0.25, 0.25], ["Rh", "24e", 0.2567, 0, 0], ["C", "4a", 0, 0, 0]], "relaxed_in": "r²SCAN", "starting_structure": "a calculated one from the Alexandria database"}, "ground_state": {"method": "r²SCAN", "program": "dft", "energy_above_hull_meV_per_atom": 0, "band_gap_eV": 0.0, "magnetic_order": "none"}, "run_times": {"this_property": ["HSE06 single point with band energies (9 atoms, 5×5×5 k-mesh, bands at 7 k-points): 68 s on 16 vCPUs (AMD EPYC)."]}}